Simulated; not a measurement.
{"formula": "Ba2B2O5", "space_group": "P2_1/c", "property": "band gap", "method": {"name": "HSE06, without phonons or spin–orbit coupling, but for the values that name the coupling", "program": "dft", "known_error": "In our tests on crystals other than halides to which it gave 4 to 6 eV, HSE06 missed 14 measured band gaps by 0.4 eV on average, nearly always too narrow, and 28 edges of absorption by as much, either way."}, "notes": ["Coordinates of k are in the reciprocal axes of the conventional cell."], "values": {"band_gap_eV": 5.7, "gap_type": "indirect", "valence_top_at": "zone-boundary point k = (0.5, 0, 0)", "conduction_bottom_at": "Γ", "least_direct_gap_eV": 5.79, "least_direct_gap_at": "Γ", "band_gap_with_spin_orbit_eV": 5.7}, "structure": {"cell": {"a": 10.316, "b": 4.36, "c": 12.827, "beta": 102.1}, "sites": [["Ba", "4e", 0.0733, 0.2242, 0.1583], ["Ba", "4e", 0.4108, 0.7047, 0.112], ["B", "4e", 0.2076, 0.1944, 0.4391], ["B", "4e", 0.3153, 0.6994, 0.8225], ["O", "4e", 0.0835, 0.2165, 0.3788], ["O", "4e", 0.2111, 0.7374, 0.2422], ["O", "4e", 0.2481, 0.1831, 0.0381], ["O", "4e", 0.3084, 0.0165, 0.4053], ["O", "4e", 0.4399, 0.6889, 0.3282]], "relaxed_in": "r²SCAN", "starting_structure": "a calculated one from the Materials Project"}, "ground_state": {"method": "r²SCAN", "program": "dft", "energy_above_hull_meV_per_atom": 11, "band_gap_eV": 4.59, "magnetic_order": "none"}, "notes_on_the_results": {"notes": ["Spin–orbit coupling doesn't change the gap in r²SCAN on this structure, and so is taken not to change HSE06's.", "The remaining notes are on the crystal's structure and ground state.", "Another structure of this formula, one from the Materials Project in space group P2_1/c too but with its atoms arranged differently, lies 6 meV per atom below the crystal."]}, "run_times": {"this_property": ["HSE06 single point with band energies (36 atoms, 15 k-points, bands at 7 k-points): 28 s on 16 vCPUs (AMD EPYC).", "r²SCAN+SOC single point with band energies (36 atoms, 18 k-points, with a search for the band edges over many further k-points): 36 s on 16 vCPUs (Intel Xeon).", "Together these used 17 vCPU-minutes.", "Of these, the runs added for a study of the band edges with spin–orbit coupling (methods run: r²SCAN+SOC) used 9.6 vCPU-minutes.", "A calculation may also rest on runs that weren't added for it."]}}